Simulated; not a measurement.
{"film": "hydrogenated amorphous silicon carbide (SiC:H) with 42% H", "guest": "Cs", "method": "Plane-wave PAW DFT in our DFT code, at Γ, in fixed periodic cells with one added atom of the guest. Many starts were proposed by a learned potential, and r²SCAN found every structure here, with a cutoff of 330 eV, coarse grids and a held total spin. Energies are single points at those structures, with a free spin and the program's search for lower electronic states, in r²SCAN, r²SCAN+rVV10 and PBEsol at 570 eV, and in HSE06 and DD-PBE0 at 510 eV. (The cutoffs are smooth, and the program's warnings quote their upper ends, 10% higher.) Another method may prefer another site, spin or path than r²SCAN's. DD-PBE0 is PBE0 with 1/ε∞ of exact exchange, here 0.24. A full shell with a wide gap was tested for a magnetic state only in r²SCAN. There is no spin–orbit coupling, and no thermal or zero-point term. A cell's highest filled and lowest empty Kohn–Sham levels are given where they lie at the guest, shifted for its images, which can put them outside the gap.", "cells": "The film is modelled by 5 periodic cells, with no surface, which were chosen from 12 for a low energy and a wide gap. Each was built from chosen groups, with no dangling bond, by Wooten, Winer and Weaire's bond switching on our own rough springs, at a chosen 1.95 g/cm³, so its chemistry is assumed, and a deposited film has more defects. The learned potential PET-MAD-S 1.6 then relaxed each, with or without a brief anneal, and kept whichever of 70 or more local disturbances lowered it, and r²SCAN+rVV10 relaxed it to zero stress. This record uses 3 of them.", "check_against_measurements": "We found no measured energy of solution or charge level to check these against. Ten ions' bonds in silica, two silicate glasses and As₂Se₃ were a mean of 3.7% from those in X-ray absorption, and mostly too long, which missed our mark of 3%. The measured ions have compensating charges nearby, which these lack, and six are in a glass of another composition.", "known_errors": "Cells scatter by a median 0.14 eV, and in 10 trials another seed's first search moved the stablest energy by a mean of 0.15 eV (each about 6% of a typical one), and at worst by 0.65 eV. In cells four times as large, 9 energies at charge +1 moved by a mean of 0.02 eV (about 1%), 16 at +2 by 0.10 eV (2%), and 10 at higher charges by 0.25 eV (5%), and at worst by 0.53 eV. About a tenth of charged sites have a potential that is centred away from the guest, and can be further off. VASP's r²SCAN, at the same structures, differed from 21 energies of solution by a mean of 0.04 eV (1.5%). A search twice as hard found a site over 0.1 eV lower for 16 of 81 charges, and ended that much higher for 3. Real films have rarer and deeper sites, and other defects, than a few small cells do, and their density may differ.", "film_alone": {"atoms_in_a_cell": {"Si": 40, "C": 44, "H": 60}, "density_g_per_cm3": 1.98, "r²SCAN_permittivity_at_Γ_as_a_median_of_three_cells": {"static": 5.76, "optical": 4.25}, "gap_at_Γ_eV": {"r²SCAN": 3.09, "r²SCAN+rVV10": 3.06, "PBEsol": 2.67, "HSE06": 3.7, "DD-PBE0": 4.37}}, "definitions": "An energy of solution is that of moving one atom from its own crystal (bcc Cs, relaxed in each semilocal method on a dense mesh), or from the vacuum, to the lowest site found in a cell. Any electrons go to or from the middle of that method's gap. A real contact sets another Fermi level, and each eV higher adds the charge × 1 eV, so a negative energy needn't mean that the metal dissolves. A charge is the whole cell's, and needn't be the guest's oxidation state. Its images are corrected by Kumagai and Oba's scheme. Charges from 0 to +1 were tried. A learned potential relaxed over 100 starts in a cell, in its voids and its bonds, and at each charge r²SCAN relaxed the lowest few and some others. The guest replaces no atom, so a slow reaction with the film could end lower. A charge has values only if r²SCAN leaves no loose electron, hole or spin in the film in at least half of the cells, though the film's own bonds may take up or give a pair of electrons. A level under 0 or over the gap lies in a band. Two of the film's atoms count as bonded up to 0.33 Å over their covalent radii's sum, unless both are Si, Ge, B or P and they share two or more N, O or C neighbours. A bond is listed as broken or made only if their distance also changes by over 0.5 Å, and a metal's contacts with metals, Si or Ge aren't listed.", "stablest_charge_at_mid-gap": {"r²SCAN": "+1", "r²SCAN+rVV10": "+1", "PBEsol": "+1", "HSE06": "+1", "DD-PBE0": "+1"}, "its_mean_energy_of_solution_eV": {"from_its_crystal": {"r²SCAN": -0.34, "r²SCAN+rVV10": -0.68, "PBEsol": -0.36}, "from_the_free_atom": {"r²SCAN": -1.01, "r²SCAN+rVV10": -1.45, "PBEsol": -1.13, "HSE06": -0.79, "DD-PBE0": -0.81}}, "references'_moments_μB": {"the_free_atom": 1.0}, "methods_agree_on": {"the_sign_from_its_crystal": true, "the_sign_from_the_free_atom": true}, "by_charge": {"+1": {"mean_from_its_crystal_eV": {"r²SCAN": -0.34, "r²SCAN+rVV10": -0.68, "PBEsol": -0.36}, "mean_from_the_free_atom_eV": {"r²SCAN": -1.01, "r²SCAN+rVV10": -1.45, "PBEsol": -1.13, "HSE06": -0.79, "DD-PBE0": -0.81}, "r²SCAN_lowest_sites": {"cell 1": {"from_its_crystal_eV": -0.27, "charge_correction_in_that_eV": 0.38, "film's_bonds_changed": "none", "neighbours_Å": "H 2.50, H 2.63, H 2.84, H 2.94, H 2.96, H 2.96, H 3.04, H 3.05, H 3.06, H 3.11, C 3.29, C 3.55", "cell's_moment_μB": 0, "atoms_within_3.6_Å_of_the_guest_xyz": "H 0.25 1.18 -2.19; H 0.03 -2.38 1.11; H -0.56 -1.94 -2.00; H 0.08 2.93 0.18; H 1.77 1.62 1.73; H 2.43 -0.12 -1.69; H -0.03 1.95 2.32; H 2.63 -1.34 0.75; H -2.11 1.28 -1.81; H -1.50 2.67 -0.50; H 0.89 -1.02 -2.84; C -0.99 -2.66 1.38; H 2.92 1.19 -0.57; C -2.68 -0.15 1.90; C -0.57 3.22 -0.65; Si -1.49 -1.34 2.71; H 1.71 -2.93 -0.04; Si 0.26 2.64 -2.33; C 0.10 -0.68 3.48; C 3.18 0.65 -1.48; C -0.83 -2.98 -1.80"}, "cell 2": {"from_its_crystal_eV": -0.01, "charge_correction_in_that_eV": 0.39, "film's_bonds_changed": "none", "neighbours_Å": "H 2.50, H 2.66, H 2.69, H 2.72, H 2.78, H 2.83, H 2.84, H 3.16, H 3.17, H 3.25", "cell's_moment_μB": 0, "atoms_within_3.6_Å_of_the_guest_xyz": "H -0.16 2.07 1.38; H -2.38 -1.14 -0.29; H 1.62 -1.62 -1.40; H 0.75 -0.57 -2.55; H -0.32 -1.94 1.97; H 1.74 2.21 -0.35; H 1.78 -0.54 2.14; C 1.66 -1.15 -2.39; H -0.56 -2.99 -0.87; H -1.18 2.56 -1.43; C 0.45 -2.65 1.67; C -0.92 2.83 1.26; H -1.78 1.06 -2.50; H -0.98 0.56 3.19; H -1.65 -0.65 -2.92; Si -2.02 2.77 -0.21; Si -3.27 -0.23 -1.07; H 3.25 -1.16 -0.18; Si 2.20 -1.93 1.89; H 1.01 1.36 -3.15; C -2.36 0.15 -2.69"}, "cell 3": {"from_its_crystal_eV": -0.74, "charge_correction_in_that_eV": 0.4, "film's_bonds_changed": "none", "neighbours_Å": "H 2.65, H 2.66, H 2.73, H 2.94, H 3.04, H 3.13, H 3.13, H 3.20, H 3.20, H 3.24", "cell's_moment_μB": 0, "atoms_within_3.6_Å_of_the_guest_xyz": "H -1.31 -2.29 0.27; H 0.75 2.41 -0.84; H 0.86 -2.46 -0.83; H 0.58 -1.55 2.43; H 0.22 2.85 0.76; H -2.01 -1.75 -1.37; H -1.65 2.25 -1.21; H 2.77 1.20 -0.82; H 2.33 0.27 2.07; H 0.43 -1.04 -2.99; H -2.04 -0.32 -2.45; H -1.31 0.52 2.92; C 0.50 3.27 -0.22; H 2.47 -2.50 0.64; C -2.46 -1.31 -2.26"}}}}, "charges_with_no_value": {"0": "In r²SCAN an electron lies in the film, away from the guest, in most or all of the cells."}, "run_times": ["the guest's starting places, by geometry alone, 3 runs: 14 to 28 s each on 4 vCPUs (AMD EPYC 9755).", "relaxations with a learned potential, and not DFT, 12 runs (145 atoms): 7 to 41 s each on one shared H100.", "relaxations at each charge, in r²SCAN at the searches' cutoff, in our DFT code, 3 runs (145 atoms): 38 to 44 s each on one H100.", "single points in r²SCAN, then r²SCAN+rVV10, then PBEsol, with the search for lower states, in our DFT code, 6 runs (144 to 145 atoms): 31 to 179 s each on 8 vCPUs (AMD EPYC, AMD EPYC 9755).", "single points in HSE06, then DD-PBE0, with the search for lower states, in our DFT code, 3 runs (144 atoms): 13 to 19 s each on one H200.", "single points in HSE06, then DD-PBE0, with the search for lower states, in our DFT code, 3 runs (145 atoms): 18 to 22 s each on one H100.", "relaxations of the film with the guest taken out, in r²SCAN at the searches' cutoff, in our DFT code, 3 runs (144 atoms): 69 to 118 s each on 4 vCPUs (AMD EPYC 9755).", "the free atom in r²SCAN, in our DFT code (1 atoms): 30 s on 8 vCPUs (AMD EPYC).", "the free atom in r²SCAN+rVV10, in our DFT code (1 atoms): 37 s on 8 vCPUs (AMD EPYC).", "the free atom in PBEsol, in our DFT code (1 atoms): 22 s on 8 vCPUs (AMD EPYC).", "the free atom in HSE06, in our DFT code (1 atoms): 32 s on 8 vCPUs (AMD EPYC).", "the free atom in DD-PBE0, in our DFT code (1 atoms): 57 s on 8 vCPUs (AMD EPYC).", "the guest's own crystal, relaxed in r²SCAN, in our DFT code (1 atoms): 26 s on 8 vCPUs (AMD EPYC).", "the guest's own crystal, relaxed in r²SCAN+rVV10, in our DFT code (1 atoms): 19 s on 8 vCPUs (AMD EPYC).", "the guest's own crystal, relaxed in PBEsol, in our DFT code (1 atoms): 12 s on 8 vCPUs (AMD EPYC)."]}